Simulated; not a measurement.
{"defect": "N in place of O", "place": "2.2 Å into the amorphous InGaZn₄O₇ from interface 1, amorphous InGaZn₄O₇ under amorphous Al₂O₃", "stack": "amorphous Al₂O₃ on amorphous InGaZn₄O₇", "series": ["N on the O site in a stack of amorphous Al₂O₃ on amorphous InGaZn₄O₇, by its depth at interface 1, amorphous InGaZn₄O₇ under amorphous Al₂O₃"], "model": "The clean cell has 273 atoms and is 11.0 × 11.0 Å in the plane. It repeats 14 Å of amorphous InGaZn₄O₇ and 11 Å of amorphous Al₂O₃, with no vacuum. The periodic stack has 14 Å of amorphous InGaZn₄O₇ and 11 Å of amorphous Al₂O₃, with two abrupt interfaces and no hydrogen. Both glasses were melted and quenched together, with walls to keep their cations from mixing, on the learned potential NEP89, and then annealed on the learned potential PET-MAD, while a restraint kept the layers from polarising along the normal. This one was chosen from 10 that r²SCAN relaxed, by their energies, gaps, built-in fields and odd coordinations. r²SCAN aged it by keeping whichever of 490 local disturbances lowered it, and relaxed its atoms and its period at a fixed area. The disorder of so small a cell leaves a built-in field of about 0.6 V/nm in the amorphous Al₂O₃, in r²SCAN. It is one model of many possible local structures.", "method": "Plane-wave PAW DFT in our DFT code, with waves that fade out about a cutoff of 510 eV and end at 561, the one k-point (¼, ¼, ¼) and 0.01 eV of Gaussian smearing. The meta-GGA r²SCAN and the screened hybrid HSE06 each relaxed all the atoms, at a fixed lattice. The learned potential PET-MAD, which knows no charge, relaxed 54 starts near this site and proposed 14 forms. Rough neutral single points, and then the relaxed states' orbitals, suggested which charges could be stable with the Fermi level between about 0.0 and 2.7 eV on HSE06's scale below. No charge past ±4 was tried, nor past ±2 in a cell that differs from the clean one only by an O atom or an added H. This case is an exception, as its search went on to +5. r²SCAN relaxed the likeliest forms, and some that were built by rule, with the charge +5, +4, +3, +2, +1, 0 or −1. In each charge that it held, it also relaxed any new form among the lowest two that another learned potential found from those forms and 32 or more distortions. That search had two rounds, whose starts and forms are counted together, repeats included. The second had more and other distortions, and handed up to twice as many forms to r²SCAN. In the end, in the model of the images, one Gaussian and its dipole were replaced, unless that gave a lower energy, by three Gaussian charges of either sign, at the defect's centre and 4 Å above and below it, which add up to its own and are fitted to the far atoms' potential. The forms were then ranked again. HSE06 relaxed the lowest of them and further starts, with the charge +5, +4, +3, +2, +1, 0 or −1. Each charge's lowest state was then solved again, in every functional, with a free spin and a search for lower electronic states. A charge counts only if it stays at the defect. Its periodic images are removed by this study's own solution of Komsa and Pasquarello's model, with a Gaussian charge and a fitted dipole between layers of calculated permittivity, lined up at the far atoms. As a check, HSE06 relaxed each state again in a cell of twice the area, without that search. A layer's band edges are calculated apart, in the same functional on a k-mesh, and lined up by the potential at its inner atoms. They are the bulk material's, and lack a thin layer's confinement, though a monolayer's are those of the lone sheet. A crystal's have r²SCAN's shift from spin–orbit coupling, which nothing else has, and a glass's lie in the tails of its bands. No energy has vibrations or temperature.", "known_errors": "Against 10 measured levels of dangling bonds at Si and SiC under SiO₂, HSE06 was 0.58 eV off on average (28% of the gap). That failed our check, as it did no better between like cases than predicting no change. On Si its +1/0 levels were on average 0.31 eV too low (28%), and its 0/−1 levels 0.13 eV too high (12%). On SiC those of a C adatom over a second-layer C, which may not be the measured centre, were 2.01 eV too high (62%). Against 46 measured levels of main-group defects in bulk crystals, placed in the middle of such stacks' channels, HSE06 gave a value for 43, and was 0.13 eV off on average (7% of the gap). That missed our marks, but beat predicting no change between like cases. Against 24 measured levels of transition metals placed likewise, HSE06 was 0.18 eV off on average (13% of the gap). That passed our check. Against 9 measured levels in insulators, which are less surely assigned, HSE06 gave a value for 7, and was 0.54 eV off on average (8% of the insulator's calculated gap), mostly too low. That missed our marks, but beat predicting no change between like cases. Against 36 measured valence offsets at insulators, HSE06 was 0.73 eV off on average (36% of their size), mostly too low. That missed our marks, but beat predicting no change between like cases. HSE06's isotropic hyperfine couplings were a median of 22% from 9 measured ones. That missed our marks, but beat predicting no change between like cases. A 4×4 k-mesh moved r²SCAN's formation energies of seven defects by up to 0.03 eV (about 1%) in a stack on Si that is 12 Å wide, and a Si vacancy's by 0.18 eV (about 5%) in one of 11 Å. The search for forms had one round unless the method says two, and it can miss a lower one, above all in a glass. After one round, a harder search put some charge over 0.1 eV lower in r²SCAN in 18 of 70 random defects, by 0.55 eV on average (19% of those formation energies) and up to 1.3. After two, a third round did so in 8 of 50 others, by 0.47 eV on average (23% of those formation energies) and up to 1.0. A state with fewer than two unpaired electrons had our DFT code's light search for lower electronic states, and its standard one lowered none of 180 such states. In 139 defects, VASP's r²SCAN levels on the same structures differed by 0.02 eV on average (0.8% of the first layer's HSE06 gap).", "notes": ["In HSE06 these atoms have left their sites in the clean stack, by up to 3.4 Å: in charge +5 and +4, Zn61, O111, O122 and Al163; in charge +3 and +2, Zn61 and O122. The energies and levels of such a charge include that rearrangement.", "In HSE06's charge +5, +4 and +3 the stack has rebonded well beyond the defect, and an atom over 5 Å away has moved by over 1 Å. Its energy and levels include that rearrangement.", "A level within about 1 eV of an edge of amorphous InGaZn₄O₇ may be that of a carrier which the glass traps by itself, beside the defect.", "In HSE06 the valence band of amorphous Al₂O₃ reaches into the gap of amorphous InGaZn₄O₇, to 0.21 eV, so a level or a Fermi level under that lies in that band.", "In the cell of twice the area, the stack rearranged far from the defect in charge +5 and +4, so that gives no check."], "conventions": "Edges, levels and orbitals count from each functional's own valence edge of amorphous InGaZn₄O₇, where that layer comes nearest to the defect. A formation energy has the Fermi level there, and exchanges atoms with N₂ molecules and O₂ molecules. Atoms keep their numbers in the clean stack. The near atoms' places count from the defect's centre, with z across the layers. Each is at its periodic image nearest that, so a bond may cross the cell's edge. An IAO charge is an atom's charge in our DFT code's intrinsic atomic orbitals. A distortion includes any shift of whole layers against each other, which so small a cell can exaggerate.", "the_site_in_the_clean_stack_in_HSE06": {"atoms": [{"atom": "O123", "bonds_angstrom": ["Zn 1.932", "Zn 1.940", "Zn 2.005", "Zn 2.009"], "bond_angles_degrees": [86.9, 103.5, 104.0, 110.7, 121.5, 124.3], "iao_charge": -1.4}]}, "band_edges_eV": {"HSE06": {"amorphous InGaZn₄O₇": {"valence": 0.0, "conduction": 2.47}, "amorphous Al₂O₃": {"valence": 0.21, "conduction": 5.65}}, "HISS": {"amorphous InGaZn₄O₇": {"valence": 0.0, "conduction": 3.4}, "amorphous Al₂O₃": {"valence": 0.13, "conduction": 6.63}}, "TASK": {"amorphous InGaZn₄O₇": {"valence": 0.0, "conduction": 2.25}, "amorphous Al₂O₃": {"valence": 0.07, "conduction": 6.19}}, "r²SCAN": {"amorphous InGaZn₄O₇": {"valence": 0.0, "conduction": 1.32}, "amorphous Al₂O₃": {"conduction": 4.53}}}, "lowest held charges as the Fermi level rises through the gap of amorphous InGaZn₄O₇": {"HSE06": ["+5", "+4", "+2", "0", "−1"], "HISS": ["+5", "+4", "+2", "0", "−1"], "TASK": ["+3", "0", "−1"], "r²SCAN": ["+4", "+3", "+2", "0", "−1"]}, "charge_transition_levels": [{"charges": "+5/+4", "eV": {"HSE06": 0.81, "HISS": 1.17, "TASK": 0.04, "r²SCAN": -0.05}, "against amorphous InGaZn₄O₇": {"in the gap": ["HSE06", "HISS", "TASK"], "under the valence edge": ["r²SCAN"]}, "in_HSE06": {"both_charges_can_be_the_lowest": true, "from the edges of amorphous InGaZn₄O₇, eV": {"over_valence": 0.81, "under_conduction": 1.67}, "from the edges of amorphous Al₂O₃, eV": {"over_valence": 0.6, "under_conduction": 4.84}, "at the fixed atoms of charge +5": {"vertical_level_eV": 2.28, "relaxation_energy_eV": 1.48}, "at the fixed atoms of charge +4": {"vertical_level_eV": -0.79, "relaxation_energy_eV": 1.6}}}, {"charges": "+4/+3", "eV": {"HSE06": 1.41, "HISS": 2.07, "TASK": -0.63, "r²SCAN": 0.12}, "against amorphous InGaZn₄O₇": {"in the gap": ["HSE06", "HISS", "r²SCAN"], "under the valence edge": ["TASK"]}, "in_HSE06": {"both_charges_can_be_the_lowest": false, "note": "The two charges differ in their bonds, so the distortion and any relaxation energy include that rebonding, which may have a barrier.", "from the edges of amorphous InGaZn₄O₇, eV": {"over_valence": 1.41, "under_conduction": 1.06}, "from the edges of amorphous Al₂O₃, eV": {"over_valence": 1.2, "under_conduction": 4.23}, "at the fixed atoms of charge +3": {"vertical_level_eV": -0.91, "relaxation_energy_eV": 2.32}}}, {"charges": "+4/+2", "eV": {"HSE06": 1.24, "HISS": 1.71, "TASK": 0.06, "r²SCAN": 0.15}, "against amorphous InGaZn₄O₇": {"in the gap": ["HSE06", "HISS", "TASK", "r²SCAN"]}, "in_HSE06": {"both_charges_can_be_the_lowest": true, "note": "The two charges differ in their bonds, so the distortion and any relaxation energy include that rebonding, which may have a barrier.", "from the edges of amorphous InGaZn₄O₇, eV": {"over_valence": 1.24, "under_conduction": 1.23}, "from the edges of amorphous Al₂O₃, eV": {"over_valence": 1.03, "under_conduction": 4.41}}}, {"charges": "+3/+2", "eV": {"HSE06": 1.07, "HISS": 1.36, "TASK": 0.75, "r²SCAN": 0.18}, "against amorphous InGaZn₄O₇": {"in the gap": ["HSE06", "HISS", "TASK", "r²SCAN"]}, "in_HSE06": {"both_charges_can_be_the_lowest": false, "mass_weighted_distortion_angstrom_root_u": 23.8, "note": "The two charges differ in their bonds, so the distortion and any relaxation energy include that rebonding, which may have a barrier.", "from the edges of amorphous InGaZn₄O₇, eV": {"over_valence": 1.07, "under_conduction": 1.4}, "from the edges of amorphous Al₂O₃, eV": {"over_valence": 0.86, "under_conduction": 4.58}, "at the fixed atoms of charge +2": {"vertical_level_eV": -0.35, "relaxation_energy_eV": 1.42}, "eV in a cell of twice the area": 1.12}}, {"charges": "+2/+1", "eV": {"HSE06": 1.97, "HISS": 2.49, "TASK": 0.15, "r²SCAN": 0.54}, "against amorphous InGaZn₄O₇": {"in the gap": ["HSE06", "HISS", "TASK", "r²SCAN"]}, "in_HSE06": {"both_charges_can_be_the_lowest": false, "mass_weighted_distortion_angstrom_root_u": 20.6, "note": "The two charges differ in their bonds, so the distortion and any relaxation energy include that rebonding, which may have a barrier.", "from the edges of amorphous InGaZn₄O₇, eV": {"over_valence": 1.97, "under_conduction": 0.5}, "from the edges of amorphous Al₂O₃, eV": {"over_valence": 1.76, "under_conduction": 3.68}, "eV in a cell of twice the area": 1.93}}, {"charges": "+2/0", "eV": {"HSE06": 1.31, "HISS": 1.8, "TASK": 0.12, "r²SCAN": 0.29}, "against amorphous InGaZn₄O₇": {"in the gap": ["HSE06", "HISS", "TASK", "r²SCAN"]}, "in_HSE06": {"both_charges_can_be_the_lowest": true, "mass_weighted_distortion_angstrom_root_u": 21.8, "note": "The two charges differ in their bonds, so the distortion and any relaxation energy include that rebonding, which may have a barrier.", "from the edges of amorphous InGaZn₄O₇, eV": {"over_valence": 1.31, "under_conduction": 1.16}, "from the edges of amorphous Al₂O₃, eV": {"over_valence": 1.1, "under_conduction": 4.34}, "eV in a cell of twice the area": 1.27}}, {"charges": "+1/0", "eV": {"HISS": 1.11, "TASK": 0.1, "r²SCAN": 0.04}, "against amorphous InGaZn₄O₇": {"in the gap": ["HSE06", "HISS", "TASK", "r²SCAN"]}, "in_HSE06": {"both_charges_can_be_the_lowest": false, "mass_weighted_distortion_angstrom_root_u": 4.1, "from the edges of amorphous InGaZn₄O₇, eV": {"under_conduction": 1.82}, "from the edges of amorphous Al₂O₃, eV": {"over_valence": 0.44, "under_conduction": 4.99}, "at the fixed atoms of charge +1": {"vertical_level_eV": 1.8, "relaxation_energy_eV": 1.14}, "at the fixed atoms of charge 0": {"relaxation_energy_eV": 0.81}, "eV in a cell of twice the area": 0.62}}, {"charges": "0/−1", "eV": {"HSE06": 1.79, "HISS": 2.35, "TASK": 1.13, "r²SCAN": 1.04}, "against amorphous InGaZn₄O₇": {"in the gap": ["HSE06", "HISS", "TASK", "r²SCAN"]}, "in_HSE06": {"both_charges_can_be_the_lowest": true, "mass_weighted_distortion_angstrom_root_u": 4.1, "from the edges of amorphous InGaZn₄O₇, eV": {"over_valence": 1.79, "under_conduction": 0.69}, "from the edges of amorphous Al₂O₃, eV": {"over_valence": 1.58, "under_conduction": 3.86}, "at the fixed atoms of charge 0": {"vertical_level_eV": 2.86, "relaxation_energy_eV": 1.07}, "at the fixed atoms of charge −1": {"vertical_level_eV": 0.8, "relaxation_energy_eV": 0.98}, "eV in a cell of twice the area": 1.75}}], "U = E(q+1) + E(q−1) − 2E(q), in eV, by q": {"+4": {"HISS": 0.9}, "+3": {"HSE06": -0.34, "HISS": -0.7, "TASK": 1.38, "r²SCAN": 0.06}, "+2": {"HSE06": 0.9, "HISS": 1.13, "TASK": -0.6, "r²SCAN": 0.36}, "+1": {"HSE06": -1.31, "HISS": -1.38, "TASK": -0.05, "r²SCAN": -0.5}, "0": {"HSE06": 1.13, "HISS": 1.24, "TASK": 1.03, "r²SCAN": 1.0}}, "charge_states": [{"charge": "+5", "formation_energy_eV": {"HSE06": -1.2, "HISS": -3.38, "r²SCAN": 3.72}, "in_HSE06": {"net_spin_moment_mu_B": 0, "atoms": [{"atom": "N274", "bonds_angstrom": {"O245": 1.232, "O122": 1.242, "Zn53": 2.135}, "bond_angles_degrees": [117.9, 118.3, 123.7], "iao_charge": 0.25}, {"atom": "Ga9", "bonds_angstrom": {"O258": 1.795, "O247": 1.805, "O77": 1.863, "O237": 1.897}, "bond_angles_degrees": [96.7, 101.6, 108.7, 111.8, 115.4, 123.4], "iao_charge": 1.08, "iao_charge_in_the_clean_stack": 1.06}, {"atom": "O104", "bonds_angstrom": {"Al186": 1.796, "Al146": 1.879, "Zn38": 1.963, "Zn24": 2.269}, "bond_angles_degrees": [88.0, 88.8, 96.1, 108.9, 114.2, 157.9], "iao_charge": -1.04, "iao_charge_in_the_clean_stack": -1.06}, {"atom": "In22", "bonds_angstrom": {"O111": 2.005, "O202": 2.112, "O96": 2.122, "O91": 2.187, "O197": 2.192}, "iao_charge": 1.21, "iao_charge_in_the_clean_stack": 1.14}, {"atom": "O122", "bonds_angstrom": {"N274": 1.242, "Zn52": 2.207, "Zn28": 2.285}, "bond_angles_degrees": [113.1, 114.2, 118.0], "iao_charge": -0.48, "iao_charge_in_the_clean_stack": -1.24}, {"atom": "Zn23", "bonds_angstrom": {"O111": 1.889, "O81": 1.942, "O74": 1.993, "O138": 2.018}, "bond_angles_degrees": [97.1, 97.7, 97.8, 104.5, 117.7, 135.2], "iao_charge": 1.51, "iao_charge_in_the_clean_stack": 1.51}, {"atom": "Zn40", "bonds_angstrom": {"O93": 1.968, "O106": 1.98, "O253": 2.017, "O136": 2.178}, "bond_angles_degrees": [84.5, 89.3, 94.8, 96.0, 152.5, 169.3], "iao_charge": 1.45, "iao_charge_in_the_clean_stack": 1.46}, {"atom": "O111", "bonds_angstrom": {"Zn28": 1.863, "Zn23": 1.889, "In22": 2.005}, "bond_angles_degrees": [104.9, 118.5, 121.3], "iao_charge": -1.16, "iao_charge_in_the_clean_stack": -1.25}], "new_bonds_angstrom": {"Zn28–O111": 1.86, "Zn40–O136": 2.18, "Zn49–O112": 2.08, "Zn52–O122": 2.21, "Zn53–N274": 2.14, "Zn61–O228": 2.0, "Zn61–O257": 2.03, "O104–Al146": 1.88, "O122–N274": 1.24, "O137–Al163": 1.92, "Al163–O203": 2.1, "Al176–O236": 2.26, "O245–N274": 1.23}, "broken_bonds_angstrom": {"Ga9–O104": 3.01, "In22–O122": 3.84, "Zn23–O122": 4.49, "Zn40–O111": 3.49, "Zn43–O89": 2.6, "Zn49–O111": 4.29, "Zn61–O122": 3.31, "Zn62–O239": 3.1, "Zn64–O112": 2.31, "O101–Al149": 2.88, "Al146–O245": 2.3, "Al149–O257": 3.4, "Al163–O245": 4.22}, "largest_move_of_a_host_atom_angstrom": {"within 5 Å": 2.41, "beyond": 1.67}, "localised_orbitals": [{"eV": 1.84, "spin": "both", "filling": 0.0, "share_on_the_near_atoms": 0.96, "largest_shares": {"N274": 0.46, "O245": 0.24, "O122": 0.18}}], "included_correction_for_periodic_images_eV": 2.14, "near_atoms_angstrom": {"O122": [0.11, 0.75, 0.33], "N274": [-1.04, 0.33, 0.53], "Zn52": [1.66, -0.63, 1.08], "Zn53": [-1.91, -1.0, -0.9], "O245": [-1.63, 0.73, 1.54], "Zn28": [0.58, 1.66, -1.71], "O259": [1.53, -1.92, -0.38], "O219": [2.46, 1.28, -1.54], "O143": [-1.39, -2.82, -0.44], "O91": [-2.51, 1.36, -1.77], "O215": [1.27, -1.89, 2.55], "O239": [0.94, 2.1, 2.62], "O103": [0.55, 0.64, -3.39], "O118": [3.01, 0.43, 1.86], "O78": [-3.58, -0.5, 0.2], "O119": [-2.04, -0.99, -2.87], "O111": [-0.43, 3.21, -1.96], "Zn61": [-0.75, 1.53, 3.43], "Al146": [-3.47, -0.53, 2.11], "In22": [-2.23, 3.43, -1.11], "O96": [-3.76, 2.64, 0.14], "O74": [0.72, -4.39, -1.93], "O77": [3.51, -3.34, 1.05], "O81": [2.14, 4.52, -0.39], "Zn23": [0.81, 4.63, -1.81], "Zn38": [4.68, -0.48, 1.94], "Zn24": [-3.4, -3.43, 2.19], "O197": [-1.39, 5.23, -0.2], "O106": [-1.77, 1.39, -5.09], "O237": [-4.3, -3.54, 0.21], "O138": [2.03, 4.09, -3.33], "O104": [-4.88, -1.73, 2.43], "O202": [-3.73, 4.81, -1.65], "Zn40": [-2.22, 3.31, -4.95], "O253": [-4.0, 3.01, -4.06], "O136": [-0.14, 3.62, -5.53], "Ga9": [5.15, -4.22, 1.06], "Al186": [-5.08, -2.19, 4.16], "O258": [4.72, 5.21, 0.31], "O247": [-5.16, -4.32, 2.72], "O93": [-2.67, 5.06, -5.74]}}, "higher_forms_without_the_electronic_search": {"HSE06": [{"eV_higher": 0.28, "net_spin_moment_mu_B": 0, "new_bonds_angstrom": {"In14–O200": 2.23, "Zn28–O111": 1.96, "Zn28–O138": 2.16, "Zn40–O136": 2.15, "Zn46–O88": 2.12, "Zn49–O112": 2.01, "Zn52–O122": 2.13, "Zn53–N274": 2.13, "Zn61–O228": 2.01, "Zn61–O257": 2.03, "Zn62–O258": 2.28, "O104–Al146": 1.9, "O122–N274": 1.22, "O137–Al163": 1.91, "Al163–O203": 2.21, "O245–N274": 1.26}, "broken_bonds_angstrom": {"Ga9–O104": 3.06, "Ga11–O200": 2.75, "In22–O122": 3.98, "Zn23–O122": 4.69, "Zn28–O122": 3.35, "Zn33–O85": 2.66, "Zn40–O111": 2.34, "Zn41–O88": 2.53, "Zn43–O89": 2.8, "Zn45–O118": 2.62, "Zn49–O111": 3.85, "Zn61–O122": 3.1, "Zn62–O239": 3.1, "Zn64–O112": 2.64, "O101–Al149": 2.89, "Al149–O257": 3.4, "Al163–O245": 4.11}}], "r²SCAN": [{"eV_higher": 0.21, "net_spin_moment_mu_B": 0, "new_bonds_angstrom": {"In14–O200": 2.23, "Zn23–O197": 2.25, "Zn28–O111": 2.0, "Zn28–O138": 2.25, "Zn40–O136": 2.21, "Zn46–O88": 2.12, "Zn49–O112": 2.02, "Zn52–N274": 2.24, "Zn53–O91": 2.13, "Zn61–O228": 1.95, "Zn61–O257": 2.0, "Zn62–O258": 2.24, "O104–Al146": 1.85, "O122–N274": 1.24, "O137–Al163": 1.88, "Al166–O211": 2.11, "O245–N274": 1.26}, "broken_bonds_angstrom": {"Ga9–O104": 2.96, "Ga11–O200": 2.74, "In22–O122": 2.56, "Zn23–O122": 3.33, "Zn33–O85": 2.59, "Zn41–O88": 2.59, "Zn43–O89": 2.7, "Zn45–O118": 2.7, "Zn49–O111": 3.88, "Zn61–O122": 3.74, "Zn62–O239": 3.29, "Zn64–O112": 2.59, "O101–Al149": 3.07, "Al144–O222": 2.55, "Al146–O245": 2.95, "Al149–O257": 3.39, "Al163–O245": 3.9}}, {"eV_higher": 1.14, "net_spin_moment_mu_B": 0, "new_bonds_angstrom": {"In14–O200": 2.24, "In15–O203": 2.43, "Zn23–O197": 2.12, "Zn28–O111": 1.97, "Zn28–O138": 2.16, "Zn40–O136": 2.18, "Zn46–O88": 2.14, "Zn49–O112": 2.03, "Zn53–O91": 2.13, "Zn61–O228": 1.87, "Zn61–O257": 2.06, "Zn62–O258": 2.23, "O104–Al146": 1.89, "O122–N274": 1.2, "Al166–O211": 2.16, "Al176–O236": 2.25, "O245–N274": 1.35}, "broken_bonds_angstrom": {"Ga9–O104": 3.0, "Ga11–O200": 2.73, "Zn23–O122": 3.45, "Zn28–O122": 2.92, "Zn33–O85": 2.62, "Zn41–O88": 2.54, "Zn43–O89": 2.73, "Zn45–O118": 2.71, "Zn49–O111": 3.88, "Zn61–O122": 3.58, "Zn62–O239": 3.09, "Zn64–O112": 2.56, "O101–Al149": 2.95, "Al146–O245": 2.78, "Al149–O257": 3.23}}]}}, {"charge": "+4", "formation_energy_eV": {"HSE06": -0.4, "HISS": -2.21, "r²SCAN": 3.67}, "in_HSE06": {"net_spin_moment_mu_B": 1, "atoms": [{"atom": "N274", "bonds_angstrom": {"O122": 1.326, "O245": 1.336, "Zn53": 1.999}, "bond_angles_degrees": [114.6, 120.3, 124.6], "iao_charge": -0.03}, {"atom": "Ga9", "bonds_angstrom": {"O258": 1.795, "O247": 1.806, "O77": 1.86, "O237": 1.892}, "bond_angles_degrees": [97.3, 101.1, 108.2, 111.6, 115.8, 123.8], "iao_charge": 1.07, "iao_charge_in_the_clean_stack": 1.06}, {"atom": "O104", "bonds_angstrom": {"Al186": 1.793, "Zn38": 1.953, "Al146": 1.956, "Zn24": 2.25}, "bond_angles_degrees": [88.8, 89.1, 97.1, 107.9, 116.4, 156.9], "iao_charge": -1.04, "iao_charge_in_the_clean_stack": -1.06}, {"atom": "In22", "bonds_angstrom": {"O111": 2.012, "O96": 2.122, "O202": 2.128, "O91": 2.155, "O197": 2.189}, "iao_charge": 1.21, "iao_charge_in_the_clean_stack": 1.14}, {"atom": "O122", "bonds_angstrom": {"N274": 1.326, "Zn52": 2.014, "Zn28": 2.073}, "bond_angles_degrees": [110.5, 116.2, 116.7], "iao_charge": -0.68, "iao_charge_in_the_clean_stack": -1.24}, {"atom": "Zn23", "bonds_angstrom": {"O111": 1.884, "O81": 1.946, "O74": 2.005, "O138": 2.016}, "bond_angles_degrees": [96.3, 97.7, 97.9, 104.2, 118.4, 135.7], "iao_charge": 1.51, "iao_charge_in_the_clean_stack": 1.51}, {"atom": "Zn40", "bonds_angstrom": {"O93": 1.971, "O106": 1.974, "O253": 2.003, "O136": 2.199}, "bond_angles_degrees": [83.7, 88.7, 95.0, 96.8, 151.5, 171.0], "iao_charge": 1.45, "iao_charge_in_the_clean_stack": 1.46}, {"atom": "O111", "bonds_angstrom": {"Zn23": 1.884, "Zn28": 1.894, "In22": 2.012}, "bond_angles_degrees": [107.4, 115.4, 117.9], "iao_charge": -1.17, "iao_charge_in_the_clean_stack": -1.25}], "new_bonds_angstrom": {"Zn28–O111": 1.89, "Zn40–O136": 2.2, "Zn49–O112": 2.06, "Zn52–O122": 2.01, "Zn53–N274": 2.0, "Zn61–O228": 2.06, "Zn61–O257": 2.11, "O104–Al146": 1.96, "O122–N274": 1.33, "O137–Al163": 1.95, "Al163–O203": 2.05, "O245–N274": 1.34}, "broken_bonds_angstrom": {"Ga9–O104": 3.02, "In22–O122": 3.83, "Zn23–O122": 4.47, "Zn40–O111": 3.5, "Zn41–O88": 2.32, "Zn43–O89": 2.6, "Zn49–O111": 4.29, "Zn61–O122": 3.1, "Zn62–O239": 3.09, "Zn64–O112": 2.43, "O101–Al149": 2.8, "Al149–O257": 3.36, "Al163–O245": 4.2}, "largest_move_of_a_host_atom_angstrom": {"within 5 Å": 2.27, "beyond": 1.67}, "hirshfeld_spins": {"N274": 0.56, "O245": 0.2, "O122": 0.14}, "hyperfine_couplings_MHz": [{"atom": "N274", "isotope": "N-14", "isotropic": 47.8, "principal_values": [7.3, 8.2, 127.8]}, {"atom": "O245", "isotope": "O-17", "isotropic": -26.3, "principal_values": [-97.1, 7.6, 10.5]}, {"atom": "O122", "isotope": "O-17", "isotropic": -13.9, "principal_values": [-64.0, 10.1, 12.3]}, {"atom": "Zn52", "isotope": "Zn-67", "isotropic": 27.1, "principal_values": [24.9, 25.8, 30.7]}], "localised_orbitals": [{"eV": 0.05, "spin": "up", "filling": 1.0, "share_on_the_near_atoms": 0.95, "largest_shares": {"N274": 0.44, "O245": 0.23, "O122": 0.18}}, {"eV": 3.6, "spin": "down", "filling": 0.0, "share_on_the_near_atoms": 0.4, "largest_shares": {"N274": 0.21, "O245": 0.07, "O122": 0.04}}, {"eV": 3.62, "spin": "down", "filling": 0.0, "share_on_the_near_atoms": 0.57, "largest_shares": {"N274": 0.3, "O245": 0.1, "O122": 0.07}}], "included_correction_for_periodic_images_eV": 1.31, "near_atoms_angstrom": {"O122": [0.11, 0.73, 0.34], "N274": [-1.1, 0.21, 0.52], "Zn52": [1.53, -0.51, 1.06], "Zn28": [0.49, 1.57, -1.52], "Zn53": [-1.88, -1.01, -0.85], "O245": [-1.76, 0.71, 1.56], "O259": [1.52, -1.94, -0.37], "O219": [2.44, 1.27, -1.47], "O143": [-1.39, -2.88, -0.47], "O215": [1.29, -1.86, 2.53], "O103": [0.52, 0.64, -3.3], "O91": [-2.58, 1.41, -1.83], "O239": [0.97, 2.07, 2.63], "O118": [3.03, 0.4, 1.85], "Zn61": [-0.82, 1.47, 3.2], "O119": [-2.05, -1.0, -2.84], "O78": [-3.61, -0.51], "O111": [-0.42, 3.17, -1.96], "Al146": [-3.36, -0.46, 2.07], "In22": [-2.22, 3.41, -1.1], "O96": [-3.77, 2.65, 0.13], "O74": [0.73, -4.41, -1.93], "O77": [3.52, -3.33, 1.05], "Zn23": [0.82, 4.59, -1.81], "O81": [2.14, 4.51, -0.39], "Zn38": [4.72, -0.51, 1.93], "Zn24": [-3.37, -3.41, 2.18], "O197": [-1.37, 5.21, -0.2], "O106": [-1.79, 1.39, -5.08], "O237": [-4.29, -3.56, 0.21], "O138": [2.02, 4.05, -3.34], "O104": [-4.82, -1.7, 2.42], "O202": [-3.73, 4.8, -1.66], "Zn40": [-2.26, 3.3, -4.93], "O253": [-4.06, 3.04, -4.11], "O136": [3.61, -5.51], "Ga9": [5.16, -4.21, 1.07], "Al186": [-5.06, -2.19, 4.13], "O258": [4.72, 5.22, 0.33], "O247": [-5.15, -4.29, 2.74], "O93": [-2.69, 5.05, -5.74]}}, "higher_forms_without_the_electronic_search": {"r²SCAN": [{"eV_higher": 0.6, "net_spin_moment_mu_B": 1, "new_bonds_angstrom": {"In15–O203": 2.38, "Zn23–O197": 2.1, "Zn28–O111": 1.99, "Zn28–O138": 2.0, "Zn40–O136": 2.18, "Zn46–O88": 2.21, "Zn49–O112": 2.05, "Zn61–O228": 1.89, "Zn61–O257": 2.21, "Zn62–O258": 2.25, "O87–Al192": 2.1, "O122–N274": 1.14, "Al166–O211": 2.16}, "broken_bonds_angstrom": {"In22–O122": 3.29, "Zn23–O122": 3.62, "Zn23–O138": 2.48, "Zn28–O122": 2.63, "Zn41–O88": 2.42, "Zn43–O89": 2.67, "Zn49–O111": 3.73, "Zn56–O121": 2.51, "Zn61–O122": 3.5, "Zn62–O239": 3.17, "Zn64–O112": 2.54, "O101–Al149": 2.89, "Al144–O222": 2.43, "Al149–O257": 3.08}}, {"eV_higher": 0.71, "net_spin_moment_mu_B": 1, "new_bonds_angstrom": {"In15–O203": 2.34, "Zn23–O197": 2.09, "Zn28–O111": 1.99, "Zn28–O138": 2.01, "Zn40–O136": 2.19, "Zn46–O88": 2.2, "Zn49–O112": 2.05, "Zn52–N274": 2.15, "Zn53–O91": 2.27, "Zn61–O228": 1.89, "Zn61–O257": 2.17, "Zn62–O258": 2.24, "O87–Al192": 2.1, "O122–N274": 1.16, "Al166–O211": 2.15}, "broken_bonds_angstrom": {"In22–O122": 3.09, "Zn23–O122": 3.81, "Zn23–O138": 2.47, "Zn28–O122": 2.85, "Zn41–O88": 2.42, "Zn43–O89": 2.65, "Zn49–O111": 3.74, "Zn56–O121": 2.77, "Zn61–O122": 3.36, "Zn62–O239": 3.24, "Zn64–O112": 2.55, "O101–Al149": 2.9, "Al144–O222": 2.46, "Al149–O257": 3.14}}, {"eV_higher": 0.94, "net_spin_moment_mu_B": 1, "new_bonds_angstrom": {"In14–O249": 2.37, "In15–O203": 2.26, "Zn23–Zn28": 2.64, "Zn23–O197": 2.03, "Zn28–O138": 1.93, "Zn40–O136": 2.19, "Zn53–N274": 2.34, "Zn61–O228": 1.9, "Zn61–O257": 2.26, "Zn62–O258": 2.23, "O122–N274": 1.14}, "broken_bonds_angstrom": {"In22–O122": 3.47, "Zn23–O122": 3.43, "Zn23–O138": 2.58, "Zn28–O122": 2.6, "Zn43–O89": 2.68, "Zn56–O121": 3.01, "Zn61–O122": 3.51, "Zn62–O239": 3.1, "O101–Al149": 2.74, "Al149–O257": 2.95}}, {"eV_higher": 1.04, "net_spin_moment_mu_B": 1, "new_bonds_angstrom": {"In15–O203": 2.26, "Zn23–Zn28": 2.64, "Zn23–O197": 2.11, "Zn28–O138": 2.0, "Zn52–N274": 2.18, "Zn61–O228": 1.89, "Zn61–O257": 2.18, "Zn62–O258": 2.21, "O122–N274": 1.17, "Al166–O211": 2.25}, "broken_bonds_angstrom": {"In22–O122": 3.23, "Zn23–O122": 3.24, "Zn28–O122": 2.37, "Zn43–O89": 2.61, "Zn56–O121": 3.11, "Zn61–O122": 3.53, "Zn62–O239": 3.19, "O101–Al149": 2.8, "Al149–O257": 3.06}}, {"eV_higher": 1.28, "net_spin_moment_mu_B": 1, "new_bonds_angstrom": {"Ga10–O138": 2.17, "In15–O203": 2.49, "Zn23–O197": 2.18, "Zn28–O111": 2.07, "Zn46–O88": 2.24, "Zn49–O112": 2.08, "Zn53–O91": 2.25, "Zn61–O228": 1.88, "Zn61–O257": 2.13, "Zn62–O258": 2.17, "O101–Al186": 2.06, "O104–Al146": 1.89, "O122–N274": 1.3, "Al166–O211": 2.25, "O245–N274": 1.45}, "broken_bonds_angstrom": {"Ga9–O104": 3.08, "Zn23–O122": 3.38, "Zn41–O88": 2.42, "Zn49–O111": 4.03, "Zn61–O122": 3.49, "Zn62–O239": 3.04, "O101–Al149": 2.98, "Al146–O245": 2.68, "Al149–O257": 3.11}}]}}, {"charge": "+3", "formation_energy_eV": {"HSE06": 1.02, "HISS": -0.15, "r²SCAN": 3.78}, "in_HSE06": {"net_spin_moment_mu_B": 2, "atoms": [{"atom": "N274", "bonds_angstrom": {"O122": 1.222, "Zn52": 2.113, "Zn53": 2.12}, "bond_angles_degrees": [115.1, 121.2, 121.8], "iao_charge": -0.42}, {"atom": "O122", "bonds_angstrom": {"N274": 1.222, "Zn28": 2.293}, "bond_angles_degrees": [119.5], "iao_charge": -0.25, "iao_charge_in_the_clean_stack": -1.24}, {"atom": "In22", "bonds_angstrom": {"O111": 2.082, "O202": 2.114, "O91": 2.117, "O197": 2.162, "O96": 2.191}, "iao_charge": 1.17, "iao_charge_in_the_clean_stack": 1.14}, {"atom": "Zn23", "bonds_angstrom": {"O81": 1.947, "O74": 1.961, "O111": 2.013, "O197": 2.225, "O138": 2.299}, "iao_charge": 1.5, "iao_charge_in_the_clean_stack": 1.51}, {"atom": "Zn41", "bonds_angstrom": {"O125": 1.951, "O208": 2.038, "O140": 2.06, "O98": 2.097}, "bond_angles_degrees": [87.8, 94.6, 106.6, 108.2, 115.6, 143.5], "iao_charge": 1.49, "iao_charge_in_the_clean_stack": 1.48}, {"atom": "O88", "bonds_angstrom": {"Zn64": 1.907, "Ga3": 1.939, "Zn55": 2.061, "Zn46": 2.211}, "bond_angles_degrees": [84.3, 94.1, 96.3, 114.1, 119.7, 146.6], "iao_charge": -1.2, "iao_charge_in_the_clean_stack": -1.2}, {"atom": "Zn43", "bonds_angstrom": {"O95": 1.87, "O217": 1.887, "O117": 2.153, "O141": 2.171}, "bond_angles_degrees": [80.1, 80.6, 99.2, 107.3, 131.7, 169.3], "iao_charge": 1.5, "iao_charge_in_the_clean_stack": 1.5}, {"atom": "O89", "bonds_angstrom": {"Zn47": 1.953, "Zn50": 1.985, "Zn37": 2.006, "Zn39": 2.11}, "bond_angles_degrees": [95.4, 101.0, 110.5, 110.6, 114.4, 121.2], "iao_charge": -1.4, "iao_charge_in_the_clean_stack": -1.41}], "new_bonds_angstrom": {"In15–O203": 2.48, "Zn23–O197": 2.22, "Zn28–O111": 2.03, "Zn28–O138": 2.15, "Zn40–O136": 2.23, "Zn46–O88": 2.21, "Zn49–O112": 2.05, "Zn52–N274": 2.11, "Zn53–N274": 2.12, "Zn61–O228": 1.91, "O122–N274": 1.22}, "broken_bonds_angstrom": {"In22–O122": 3.01, "Zn23–O122": 3.58, "Zn41–O88": 2.34, "Zn43–O89": 2.68, "Zn49–O111": 3.8, "Zn61–O122": 3.36, "Zn62–O239": 2.99, "Zn64–O112": 2.52, "O101–Al149": 2.73, "Al149–O257": 2.9}, "largest_move_of_a_host_atom_angstrom": {"within 5 Å": 2.09, "beyond": 1.18}, "hirshfeld_spins": {"N274": 0.92, "O122": 0.74}, "hyperfine_couplings_MHz": [{"atom": "O122", "isotope": "O-17", "isotropic": -35.7, "principal_values": [-87.3, -53.3, 33.5]}, {"atom": "Zn53", "isotope": "Zn-67", "isotropic": 43.6, "principal_values": [39.9, 40.8, 50.2]}, {"atom": "Zn52", "isotope": "Zn-67", "isotropic": 38.4, "principal_values": [34.8, 35.7, 44.6]}, {"atom": "N274", "isotope": "N-14", "isotropic": 16.3, "principal_values": [-12.0, 20.2, 40.7]}], "localised_orbitals": [{"eV": -0.79, "spin": "up", "filling": 1.0, "share_on_the_near_atoms": 0.73, "largest_shares": {"N274": 0.29, "O122": 0.24, "Zn53": 0.05, "Zn52": 0.05}}, {"eV": -0.24, "spin": "up", "filling": 1.0, "share_on_the_near_atoms": 0.96, "largest_shares": {"N274": 0.5, "O122": 0.33}}, {"eV": 2.52, "spin": "down", "filling": 0.0, "share_on_the_near_atoms": 0.7, "largest_shares": {"O122": 0.26, "N274": 0.21, "Zn52": 0.07, "Zn53": 0.07}}, {"eV": 3.69, "spin": "down", "filling": 0.0, "share_on_the_near_atoms": 0.8, "largest_shares": {"N274": 0.41, "O122": 0.21}}], "included_correction_for_periodic_images_eV": 0.7, "near_atoms_angstrom": {"N274": [0.39, 0.05], "O122": [-0.13, 1.57, -0.26], "Zn52": [1.49, -0.53, 1.01], "Zn53": [-1.7, -0.74, -0.86], "O259": [1.62, -1.89, -0.41], "O143": [-1.26, -2.65, -0.46], "O219": [2.45, 1.32, -1.55], "Zn28": [0.71, 2.19, -2.3], "Zn61": [-0.51, 1.06, 3.04], "O245": [-2.14, 1.45, 2.08], "O215": [1.19, -1.88, 2.48], "O91": [-2.55, 1.44, -1.79], "O239": [1.01, 2.07, 2.55], "O78": [-3.43, -0.31, 0.2], "O118": [2.99, 0.35, 1.81], "O119": [-1.95, -0.91, -2.86], "O103": [0.64, 0.69, -3.53], "Zn64": [2.21, -0.24, -2.91], "Al146": [-3.16, -0.02, 2.15], "Ga3": [3.42, -2.25, -0.7], "In22": [-2.27, 3.46, -1.2], "O111": [-0.77, 3.53, -2.65], "O88": [3.53, -1.55, -2.5], "O96": [-3.86, 2.76, 0.13], "O74": [0.81, -4.32, -1.94], "O81": [2.05, 4.49, -0.53], "Zn46": [2.3, -3.31, -3.03], "Zn23": [0.57, 4.74, -1.77], "O197": [-1.11, 5.07, -0.34], "O138": [1.92, 3.67, -3.29], "O140": [3.72, -3.92, -1.71], "O208": [-4.73, -2.01, -2.5], "Zn55": [5.11, -0.34, -3.03], "O202": [-3.7, 4.99, -1.49], "O98": [3.35, -3.46, -4.7], "Zn41": [4.88, -3.29, -3.28], "O125": [-5.17, -4.7, -4.24], "Zn50": [-3.61, -0.33, -9.41], "Zn47": [-5.47, 1.63, -8.31], "Zn37": [-2.62, 2.79, -9.36], "O95": [-1.93, -0.49, -10.48], "O89": [-4.14, 1.55, -9.75], "O141": [-1.74, 2.7, -11.14], "Zn43": [-2.53, 0.77, -11.73], "Zn39": [-5.37, 1.82, -11.44], "O217": [-3.03, 1.79, 12.29], "O117": [-4.55, 0.06, -11.98]}}, "change of HSE06's formation energy in a cell of twice the area, eV": 0.03, "higher_forms_without_the_electronic_search": {"HSE06": [{"eV_higher": 0.24, "net_spin_moment_mu_B": 2, "new_bonds_angstrom": {"In15–O203": 2.28, "Zn23–O197": 2.16, "Zn28–O138": 2.07, "Zn52–N274": 2.17, "Zn53–N274": 2.14, "Zn61–O228": 1.91, "Zn62–O258": 2.29, "O122–N274": 1.23}, "broken_bonds_angstrom": {"In22–O122": 3.2, "Zn23–O122": 3.37, "Zn43–O89": 2.66, "Zn56–O121": 2.87, "Zn61–O122": 3.41, "Zn62–O239": 2.98, "O101–Al149": 2.6, "Al149–O257": 2.8}}], "r²SCAN": [{"eV_higher": 0.06, "net_spin_moment_mu_B": 2, "new_bonds_angstrom": {"In15–O203": 2.26, "Zn23–Zn28": 2.64, "Zn23–O197": 2.15, "Zn28–O138": 2.07, "Zn34–O143": 2.25, "Zn52–N274": 2.15, "Zn53–N274": 2.14, "Zn61–O228": 1.93, "Zn62–O258": 2.27, "O122–N274": 1.24}, "broken_bonds_angstrom": {"In22–O122": 3.22, "Zn23–O122": 3.35, "Zn43–O89": 2.64, "Zn56–O121": 2.92, "Zn61–O122": 3.13, "Zn62–O239": 2.88}}, {"eV_higher": 0.11, "net_spin_moment_mu_B": 2, "new_bonds_angstrom": {"In15–O203": 2.23, "Zn23–O197": 2.29, "Zn28–N274": 1.94, "Zn34–O143": 2.28, "Zn52–O122": 2.1, "Zn53–N274": 2.07, "Zn61–O228": 1.98, "O122–N274": 1.24}, "broken_bonds_angstrom": {"In22–O122": 5.01, "Zn23–O122": 5.29, "Zn28–O122": 2.81, "Zn43–O89": 2.67, "Zn56–O121": 2.93, "Zn62–O239": 2.73, "Zn64–O219": 2.64, "Al149–O257": 2.45, "Al168–O222": 2.65}}, {"eV_higher": 0.35, "net_spin_moment_mu_B": 0, "new_bonds_angstrom": {"In15–O203": 2.4, "Zn23–O197": 2.16, "Zn28–O111": 2.02, "Zn28–O138": 2.08, "Zn46–O88": 2.22, "Zn49–O112": 2.05, "Zn52–N274": 2.05, "Zn53–N274": 2.06, "Zn61–O228": 1.91, "O122–N274": 1.21}, "broken_bonds_angstrom": {"In22–O122": 3.19, "Zn23–O122": 3.59, "Zn28–O122": 2.34, "Zn41–O88": 2.36, "Zn43–O89": 2.64, "Zn49–O111": 3.77, "Zn61–O122": 3.35, "Zn62–O239": 2.98, "Zn64–O112": 2.5, "O101–Al149": 2.69, "Al149–O257": 2.85}}, {"eV_higher": 0.5, "net_spin_moment_mu_B": 0, "new_bonds_angstrom": {"In15–O203": 2.2, "Zn23–Zn28": 2.62, "Zn23–O197": 2.07, "Zn28–O138": 2.02, "Zn34–O143": 2.27, "Zn52–N274": 2.09, "Zn53–N274": 2.06, "Zn61–O228": 1.94, "Zn62–O258": 2.27, "O122–N274": 1.22}, "broken_bonds_angstrom": {"In15–O197": 2.59, "In22–O122": 3.54, "Zn23–O122": 3.43, "Zn43–O89": 2.67, "Zn56–O121": 2.86, "Zn61–O122": 3.28, "Zn62–O239": 2.9, "Al149–O257": 2.5, "Al168–O222": 2.68}}]}}, {"charge": "+2", "formation_energy_eV": {"HSE06": 2.09, "HISS": 1.22, "r²SCAN": 3.96}, "in_HSE06": {"net_spin_moment_mu_B": 1, "atoms": [{"atom": "N274", "bonds_angstrom": {"O122": 1.328, "Zn28": 1.879, "Zn53": 1.931}, "bond_angles_degrees": [109.8, 119.9, 120.6], "iao_charge": -0.65}, {"atom": "In22", "bonds_angstrom": {"O91": 2.067, "O202": 2.093, "O197": 2.095, "O111": 2.122, "O96": 2.227}, "iao_charge": 1.17, "iao_charge_in_the_clean_stack": 1.14}, {"atom": "O122", "bonds_angstrom": {"N274": 1.328, "Zn52": 1.961, "Zn61": 1.995}, "bond_angles_degrees": [107.2, 119.4, 122.7], "iao_charge": -0.69, "iao_charge_in_the_clean_stack": -1.24}, {"atom": "Zn23", "bonds_angstrom": {"O81": 1.935, "O138": 1.984, "O111": 2.004, "O74": 2.07}, "bond_angles_degrees": [93.4, 94.0, 98.0, 100.5, 113.5, 155.4], "iao_charge": 1.49, "iao_charge_in_the_clean_stack": 1.51}, {"atom": "Zn28", "bonds_angstrom": {"N274": 1.879, "O219": 1.889, "O103": 1.906}, "bond_angles_degrees": [93.4, 124.9, 127.4], "iao_charge": 1.42, "iao_charge_in_the_clean_stack": 1.46}], "new_bonds_angstrom": {"Zn28–N274": 1.88, "Zn52–O122": 1.96, "Zn53–N274": 1.93, "Zn61–O228": 2.0, "O122–N274": 1.33}, "broken_bonds_angstrom": {"In22–O122": 5.02, "Zn23–O122": 5.44, "Zn28–O122": 2.8}, "largest_move_of_a_host_atom_angstrom": {"within 5 Å": 3.36, "beyond": 0.38}, "hirshfeld_spins": {"N274": 0.63, "O122": 0.21}, "hyperfine_couplings_MHz": [{"atom": "N274", "isotope": "N-14", "isotropic": 41.7, "principal_values": [2.9, 6.4, 115.6]}, {"atom": "O122", "isotope": "O-17", "isotropic": -21.6, "principal_values": [-96.9, 14.5, 17.6]}, {"atom": "Zn28", "isotope": "Zn-67", "isotropic": -39.2, "principal_values": [-44.0, -42.2, -31.3]}, {"atom": "Zn53", "isotope": "Zn-67", "isotropic": -25.9, "principal_values": [-28.8, -26.9, -22.1]}], "localised_orbitals": [{"eV": -0.26, "spin": "up", "filling": 1.0, "share_on_the_near_atoms": 0.9, "largest_shares": {"N274": 0.44, "O122": 0.27}}, {"eV": 0.01, "spin": "up", "filling": 1.0, "share_on_the_near_atoms": 0.93, "largest_shares": {"O122": 0.33, "N274": 0.32, "Zn28": 0.08, "Zn53": 0.08}}, {"eV": 0.3, "spin": "down", "filling": 1.0, "share_on_the_near_atoms": 0.94, "largest_shares": {"N274": 0.33, "O122": 0.32, "Zn28": 0.1, "Zn53": 0.08}}, {"eV": 3.19, "spin": "down", "filling": 0.0, "share_on_the_near_atoms": 0.76, "largest_shares": {"N274": 0.41, "O122": 0.13, "Zn28": 0.08}}], "included_correction_for_periodic_images_eV": 0.31, "near_atoms_angstrom": {"N274": [-0.37, 0.2, -0.24], "O122": [0.1, 0.95], "Zn28": [0.76, 1.01, -1.51], "Zn53": [-1.73, -1.05, -0.82], "Zn52": [1.88, -0.97, 1.08], "O259": [1.63, -2.12, -0.51], "Zn61": [-0.17, 0.95, 2.58], "O245": [-2.0, 1.44, 2.07], "O219": [2.64, 1.09, -1.48], "O143": [-1.31, -2.92, -0.46], "O78": [-3.37, -0.37, 0.22], "O91": [-2.44, 1.62, -1.87], "O239": [1.36, 2.22, 2.38], "O103": [0.69, 0.69, -3.39], "O215": [1.29, -2.12, 2.55], "O119": [-1.92, -0.96, -2.86], "O118": [3.17, 0.21, 1.83], "Al146": [-3.02, -0.02, 2.18], "In22": [-2.36, 3.6, -1.29], "O81": [2.02, 4.21], "O96": [-3.84, 2.75, 0.14], "Zn23": [0.73, 4.35, -2.03], "O74": [0.69, -4.59, -1.99], "O111": [-1.08, 4.21, -2.87], "O197": [-1.45, 5.09, -0.13], "O138": [1.79, 3.6, -3.54], "O202": [-3.93, 4.96, -1.57]}}, "change of HSE06's formation energy in a cell of twice the area, eV": 0.08, "higher_forms_without_the_electronic_search": {"r²SCAN": [{"eV_higher": 0.21, "net_spin_moment_mu_B": 1, "new_bonds_angstrom": {"Zn52–N274": 2.06, "Zn53–N274": 2.02, "Zn61–O228": 2.0, "Zn61–N274": 2.17, "O122–N274": 1.36}, "broken_bonds_angstrom": {"In22–O122": 3.32, "Zn23–O122": 3.56, "Zn61–O122": 2.56, "Zn62–O239": 2.82}}, {"eV_higher": 0.48, "net_spin_moment_mu_B": 1, "new_bonds_angstrom": {"Zn28–O91": 2.0, "Zn52–N274": 2.03, "Zn53–N274": 2.02, "Zn61–O228": 2.02, "Zn61–N274": 2.16, "O122–N274": 1.35}, "broken_bonds_angstrom": {"In22–O122": 3.59, "Zn23–O122": 3.53, "Zn28–O219": 2.99, "Zn43–O89": 2.68, "Zn61–O122": 2.58, "Zn64–O90": 2.53}}, {"eV_higher": 0.52, "net_spin_moment_mu_B": 1, "new_bonds_angstrom": {"Zn52–N274": 1.91, "Zn53–O122": 1.99, "Zn61–O228": 1.99, "Zn61–N274": 1.93, "O122–N274": 1.38}, "broken_bonds_angstrom": {"In22–O122": 3.78, "Zn23–O122": 4.41, "Zn61–O122": 2.85, "Zn64–O219": 2.51}}]}}, {"charge": "+1", "formation_energy_eV": {"HSE06": 4.06, "HISS": 3.7, "r²SCAN": 4.5}, "in_HSE06": {"net_spin_moment_mu_B": 2, "atoms": [{"atom": "N274", "bonds_angstrom": {"Zn53": 2.013, "Zn52": 2.025, "Zn61": 2.245, "Zn28": 2.271}, "bond_angles_degrees": [82.1, 96.9, 100.1, 109.0, 126.0, 131.0], "iao_charge": -0.89}], "new_bonds_angstrom": {"Zn28–N274": 2.27, "Zn52–N274": 2.03, "Zn53–N274": 2.01, "Zn61–N274": 2.24}, "largest_move_of_a_host_atom_angstrom": {"within 5 Å": 0.21, "beyond": 0.22}, "hirshfeld_spins": {"N274": 1.4}, "hyperfine_couplings_MHz": [{"atom": "N274", "isotope": "N-14", "isotropic": 20.4, "principal_values": [-17.4, 36.1, 42.5]}, {"atom": "Zn28", "isotope": "Zn-67", "isotropic": -30.8, "principal_values": [-36.0, -32.2, -24.3]}, {"atom": "O122", "isotope": "O-17", "isotropic": -8.5, "principal_values": [-32.6, 2.7, 4.4]}, {"atom": "O259", "isotope": "O-17", "isotropic": -16.9, "principal_values": [-27.7, -11.8, -11.4]}], "localised_orbitals": [{"eV": 1.43, "spin": "down", "filling": 0.0, "share_on_the_near_atoms": 0.92, "largest_shares": {"N274": 0.57, "O122": 0.11}}, {"eV": 1.78, "spin": "down", "filling": 0.0, "share_on_the_near_atoms": 0.94, "largest_shares": {"N274": 0.64}}], "included_correction_for_periodic_images_eV": 0.09, "near_atoms_angstrom": {"N274": [-0.06, -0.03, 0.08], "Zn52": [1.59, -0.75, 1.01], "Zn53": [-1.6, -0.97, -0.8], "Zn28": [1.34, -1.61], "Zn61": [1.92, 1.2], "O259": [1.61, -2.09, -0.48], "O122": [-0.22, 2.68], "O219": [2.54, 1.04, -1.45], "O245": [-1.9, 1.45, 1.99], "O143": [-1.29, -2.87, -0.43], "O78": [-3.28, -0.31, 0.15], "O215": [1.25, -1.99, 2.49], "O103": [-3.37], "O239": [1.44, 2.3, 2.25], "O119": [-1.89, -0.97, -2.82], "O118": [3.09, 0.2, 1.77], "Al146": [-2.93, 0.0, 2.15]}}, "change of HSE06's formation energy in a cell of twice the area, eV": 0.04, "higher_forms_without_the_electronic_search": {"r²SCAN": [{"eV_higher": 0.41, "net_spin_moment_mu_B": 0, "new_bonds_angstrom": {"Zn28–N274": 1.93, "Zn52–N274": 1.94, "Zn53–N274": 1.93, "Zn61–N274": 1.99}}, {"eV_higher": 0.47, "net_spin_moment_mu_B": 0, "new_bonds_angstrom": {"Zn28–N274": 2.16, "Zn52–N274": 2.02, "Zn53–N274": 1.98, "Zn61–O228": 2.15, "Zn61–N274": 2.05, "O122–N274": 1.59}, "broken_bonds_angstrom": {"Zn23–O122": 3.22, "Zn61–O122": 2.54}}, {"eV_higher": 0.53, "net_spin_moment_mu_B": 0, "new_bonds_angstrom": {"Zn28–N274": 2.03, "Zn52–N274": 1.9, "Zn53–N274": 2.01, "Zn61–O116": 2.27, "O259–N274": 1.61}, "broken_bonds_angstrom": {"Zn52–O259": 2.4}}, {"eV_higher": 0.94, "net_spin_moment_mu_B": 0, "new_bonds_angstrom": {"Zn28–N274": 1.84, "Zn52–O122": 1.89, "Zn53–N274": 1.9, "Zn61–O228": 2.04, "O122–N274": 1.51}, "broken_bonds_angstrom": {"In22–O122": 4.82, "Zn23–O122": 5.36, "Zn28–O122": 2.75}}]}}, {"charge": "0", "formation_energy_eV": {"HSE06": 4.71, "HISS": 4.81, "r²SCAN": 4.53}, "in_HSE06": {"net_spin_moment_mu_B": 1, "atoms": [{"atom": "N274", "bonds_angstrom": {"Zn53": 1.931, "Zn52": 1.945, "Zn28": 1.979, "Zn61": 2.155}, "bond_angles_degrees": [83.6, 96.7, 105.8, 113.4, 124.6, 125.4], "iao_charge": -1.39}], "new_bonds_angstrom": {"Zn28–N274": 1.98, "Zn52–N274": 1.95, "Zn53–N274": 1.93, "Zn61–N274": 2.16}, "largest_move_of_a_host_atom_angstrom": {"within 5 Å": 0.1, "beyond": 0.05}, "hirshfeld_spins": {"N274": 0.69}, "hyperfine_couplings_MHz": [{"atom": "N274", "isotope": "N-14", "isotropic": 25.9, "principal_values": [-10.5, -10.1, 98.4]}, {"atom": "O259", "isotope": "O-17", "isotropic": -39.2, "principal_values": [-57.1, -30.3, -30.3]}, {"atom": "Zn53", "isotope": "Zn-67", "isotropic": -33.7, "principal_values": [-37.5, -32.8, -30.8]}, {"atom": "O122", "isotope": "O-17", "isotropic": -8.0, "principal_values": [-19.4, -2.5, -2.2]}], "localised_orbitals": [{"eV": 0.22, "spin": "down", "filling": 1.0, "share_on_the_near_atoms": 0.79, "largest_shares": {"N274": 0.36, "O122": 0.14, "Zn28": 0.1}}, {"eV": 2.56, "spin": "down", "filling": 0.0, "share_on_the_near_atoms": 0.92, "largest_shares": {"N274": 0.57}}], "included_correction_for_periodic_images_eV": 0.0, "near_atoms_angstrom": {"N274": [0.0, 0.0, 0.0], "Zn53": [-1.51, -1.0], "Zn52": [1.5, -0.74, 1.0], "Zn28": [0.55, 1.18, -1.49], "Zn61": [-0.14, 1.85, 1.1], "O259": [1.63, -2.15, -0.47], "O122": [-0.19, 2.79, -0.63], "O245": [-1.88, 1.46, 1.98], "O219": [2.59, 1.05, -1.49], "O143": [-1.29, -2.93, -0.43], "O78": [-3.26, -0.31, 0.17], "O215": [1.26, -2.02, 2.5], "O119": [-1.86, -0.95, -2.8], "O239": [1.43, 2.28, 2.24], "O103": [0.65, 0.71, -3.37], "O118": [3.07, 0.18, 1.76], "Al146": [-2.91, 0.0, 2.14]}}, "change of HSE06's formation energy in a cell of twice the area, eV": 0.0, "higher_forms_without_the_electronic_search": {"r²SCAN": [{"eV_higher": 1.08, "net_spin_moment_mu_B": 1, "new_bonds_angstrom": {"Zn28–N274": 2.18, "Zn52–N274": 2.01, "Zn53–N274": 1.98, "Zn61–N274": 2.25, "Al146–N274": 2.07}, "broken_bonds_angstrom": {"O101–Al146": 3.14, "Al146–O269": 3.01}}]}}, {"charge": "−1", "formation_energy_eV": {"HSE06": 6.5, "HISS": 7.17, "r²SCAN": 5.58}, "in_HSE06": {"net_spin_moment_mu_B": 0, "atoms": [{"atom": "N274", "bonds_angstrom": {"Zn53": 1.875, "Zn52": 1.88, "Zn61": 1.925, "Zn28": 1.93}, "bond_angles_degrees": [89.0, 103.8, 104.7, 111.1, 119.4, 124.4], "iao_charge": -1.84}], "new_bonds_angstrom": {"Zn28–N274": 1.93, "Zn52–N274": 1.88, "Zn53–N274": 1.87, "Zn61–N274": 1.93}, "largest_move_of_a_host_atom_angstrom": {"within 5 Å": 0.13, "beyond": 0.2}, "localised_orbitals": [{"eV": 0.35, "spin": "both", "filling": 1.0, "share_on_the_near_atoms": 0.87, "largest_shares": {"N274": 0.39, "Zn53": 0.1, "Zn52": 0.09}}, {"eV": 1.05, "spin": "both", "filling": 1.0, "share_on_the_near_atoms": 0.91, "largest_shares": {"N274": 0.47, "Zn28": 0.13, "O122": 0.08}}, {"eV": 1.21, "spin": "both", "filling": 1.0, "share_on_the_near_atoms": 0.92, "largest_shares": {"N274": 0.48, "Zn61": 0.11, "O122": 0.08}}], "included_correction_for_periodic_images_eV": 0.1, "near_atoms_angstrom": {"N274": [0.02, 0.07, 0.09], "Zn53": [-1.4, -0.98, -0.54], "Zn52": [1.5, -0.76, 0.9], "Zn28": [0.57, 1.12, -1.44], "Zn61": [-0.2, 1.7, 1.08], "O259": [1.69, -2.26, -0.53], "O122": [-0.15, 2.83, -0.69], "O245": [-1.95, 1.5, 2.03], "O219": [2.64, 1.03, -1.51], "O143": [-1.26, -2.94, -0.43], "O78": [-3.25, -0.3, 0.19], "O215": [1.28, -2.03, 2.48], "O119": [-1.84, -0.93, -2.81], "O239": [1.43, 2.29, 2.24], "O103": [0.69, 0.73, -3.38], "O118": [3.09, 1.75], "Al146": [-2.91, 0.02, 2.14]}}, "change of HSE06's formation energy in a cell of twice the area, eV": -0.04, "higher_forms_without_the_electronic_search": {"r²SCAN": [{"eV_higher": 0.35, "net_spin_moment_mu_B": 0, "new_bonds_angstrom": {"Zn28–N274": 2.05, "Zn34–N274": 2.06, "Zn52–N274": 1.94, "Zn53–N274": 1.95, "Zn61–N274": 1.98}, "broken_bonds_angstrom": {"Zn34–O203": 3.45, "Zn34–O222": 3.05}}]}}], "agreement_of_the_functionals": {"formation_energies_of_one_sign": "4 of 7"}, "run_times": ["r²SCAN relaxation in our DFT code, 45 runs (273 atoms): 41 to 908 s each on 16 vCPUs (AMD EPYC, Intel Xeon).", "search of the defect's forms with the learned potential PET-MAD, 2 runs (273 atoms): 160 to 303 s each on 16 vCPUs (AMD EPYC).", "r²SCAN single point with a search for lower states in our DFT code, 10 runs (273 atoms): 156 to 770 s each on 16 vCPUs (AMD EPYC, Intel Xeon).", "r²SCAN rough single points on the proposed forms in our DFT code, 3 runs (273 atoms): 77 to 113 s each on 16 vCPUs (AMD EPYC).", "relaxations with a learned potential, and not DFT, 13 runs (273 atoms): 5 to 22 s each on one shared H100.", "r²SCAN relaxation in our DFT code, 8 runs (273 atoms): 17 to 38 s each on one H100.", "r²SCAN single point with a search for lower states in our DFT code, 3 runs (273 atoms): 13 to 15 s each on one H100.", "HSE06 relaxation in our DFT code (273 atoms): 400 s on 16 vCPUs (AMD EPYC).", "HSE06 single point with a search for lower states in our DFT code (273 atoms): 607 s on 32 vCPUs (AMD EPYC).", "HSE06 relaxation in our DFT code, 12 runs (273 to 546 atoms): 16 to 149 s each on one H100.", "HSE06 relaxation in our DFT code, 6 runs (273 to 546 atoms): 29 to 45 s each on one H200.", "HSE06 single point with a search for lower states in our DFT code, 11 runs (273 atoms): 51 to 377 s each on one H100.", "HSE06 single point with a search for lower states in our DFT code, 4 runs (273 atoms): 43 to 111 s each on one H200.", "HISS single point with a search for lower states in our DFT code, 4 runs (273 atoms): 57 to 155 s each on one H100.", "HISS single point with a search for lower states in our DFT code (273 atoms): 625 s on 32 vCPUs (AMD EPYC).", "HISS single point with a search for lower states in our DFT code, 3 runs (273 atoms): 52 to 133 s each on one H200.", "TASK single point with a search for lower states in our DFT code, 2 runs (273 atoms): 14 to 16 s each on one H100.", "TASK single point with a search for lower states in our DFT code, 6 runs (273 atoms): 135 to 826 s each on 16 vCPUs (AMD EPYC)."]}